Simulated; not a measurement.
{"fragment": "CH3C(CH2)N", "formula": "C3H5N", "covered_by": "N*, 6 in the cell, or 5.4 a nm²", "face": "CoSi₂(111)", "about": "Part of a network of reactions for the thermal atomic layer deposition of CoSi2 on itself. The slab was cut from the crystal at rev-vdW-DF2's lattice (a = 5.349 Å), and is 10.7 Å thick, with its lowest 50% of atoms held and Si outermost. In rev-vdW-DF2 it had the lowest surface energy of 18 endings of 9 low-index faces that aren't polar, each in its smallest cell, at chemical potentials midway between those of the film's equilibria with its two neighbouring solids. In rev-vdW-DF2's tests of this slab with Cl, CO and an adatom, a finer k-mesh than the energies' moved an energy of adsorption by up to 0.02 eV (1.6%), a wider cell (where the site was the same) by 0.01 eV (1.2%), and more held layers by 0.09 eV (7.5%), where the percentages are of those energies' mean size.", "method": "Plane-wave PAW DFT in our DFT code. rev-vdW-DF2 made the structures and vibrations, from starts that learned potentials proposed, and r²SCAN+rVV10, optB88-vdW and RPBE are single points on those structures. optB88-vdW is close kin to rev-vdW-DF2, so their agreement shows little. RPBE has no dispersion, so it binds large fragments too weakly, to the slab and to each other. A star marks what is adsorbed. Energies are electronic, with no zero-point energy unless they say so. PET-MAD ran with D3 dispersion. The slab is Co36Si72, with its lowest 54 atoms held, in a cell of 1.12 nm² by 27.5 Å, with a dipole correction. Its k-mesh is 2×2 shifted for structures and 3×3 shifted for energies, which are extrapolated from a Gaussian smearing of 0.2 eV. Each energy had a search for lower electronic states. rev-vdW-DF2's also tested for a magnet, and the other methods have spin only where it found one. In a bond or a structure the slab's atoms are marked (s) and the layer's (l), and z is from the slab's highest atom under the layer alone. Atoms count as bonded within 1.22 times the sum of their covalent radii plus 0.1 Å, and hollows of different stacking aren't told apart. Wavenumbers are with the slab held still, so by the reduced mass the stretch of a bond to one of its atoms is too low, by up to about half where that atom is much the lighter. The layer is held still too, so the stretch of a heavy atom's bond to one of its light atoms can be several times too low. The layer's copies are spectators, and whatever the equation names is added to them. Every structure has that same count, which stay whole on the slab but are arranged anew, and its energy is taken against the layer alone, as its own search arranged it, which needn't be the lowest way. What is added can squeeze the spectators into the rest of a small cell, which can cost more than on a wide face at this coverage. Only a metal atom that is added, bare or in a complex, may bond to spectators, and not if one of its ligands is their like. Any other bond to one counts as another species, and so as another step. Whether such a layer would form, or last at a process's temperature, isn't tested here.", "the_layer_alone_in_rev-vdW-DF2": {"copies_by_their_bonds": {"N to 1 Co and 2 Si": 4, "N to 2 Co and 2 Si": 1, "N to 1 Co and 3 Si": 1}, "copies_under_a_slab_atom": 1, "it_rebuilds_the_face": "It moves atoms of the slab by up to about 1.5 Å."}, "known_errors": ["Against 9 binding energies of H, O and small molecules on Ru, Rh and Ir, derived from measurements, the mean absolute error was 0.33 eV (29% of the mean size) in rev-vdW-DF2, 0.49 (43%) in r²SCAN+rVV10, 0.33 (29%) in optB88-vdW and 0.29 (25%) in RPBE. In rev-vdW-DF2, all of them were too strong. RPBE's error is mostly that of NH₃ and two alkanes, which it binds too weakly or not at all. In rev-vdW-DF2, 7 differences between them of over 0.2 eV (0.61 on average) were 25% off, and 100% had the right sign. So rev-vdW-DF2 missed our pass mark (0.2 eV and 25%, with differences under 50% off and 85% right in sign). Trends between faces are barely tested. No measured case had a halogen, a precursor or a large ligand, or was on Mo or a compound.", "That check is of clean faces. Among spectators only two values were checked, water's binding among O on Ru and CO's barrier to burning among O on Rh (with 0.44 of a layer, against the measured 0.5), and the mean absolute error was 0.18 eV (20% of the mean size) in rev-vdW-DF2, 0.33 (37%) in r²SCAN+rVV10, 0.18 (21%) in optB88-vdW and 0.27 (30%) in RPBE. These are too few for a pass.", "A lower arrangement may exist. A fragment that is no step's reactant has seldom had such a start.", "Of 161 random states and tops on covered faces, a search twice as long from another seed found one lower by over 0.1 eV for 29 (18%), by 1.12 eV at most, and only a higher one for 25. It found one for 1 of the 2 that had none.", "In 14 random cases with no spin in the narrower cells, VASP's r²SCAN+rVV10 gave the saddles' heights over their two ends within 0.008 eV of this program's on average (1.0% of their mean size), and 0.04 eV at worst."], "search": "The learned potential PET-MAD relaxed 121 starts, and then 64 changes to the lowest. Some were set aside, as it broke up (5 starts); it bonded to a spectator (4 starts). Another learned potential relaxed the lowest again. DFT relaxed 2 of the proposed structures.", "reaction": "3 CH4(g) + NH3(g) → CH3C(CH2)N* + 5 H2(g)", "its_energy_eV": {"covered": {"rev-vdW-DF2": 1.25, "r²SCAN+rVV10": 1.25, "optB88-vdW": 1.15, "RPBE": 2.7, "range": "1.55 eV, 98% of their mean size (0.10 eV without RPBE)", "signs": "agree"}, "clean": {"rev-vdW-DF2": 2.15, "r²SCAN+rVV10": 2.35, "optB88-vdW": 2.1, "RPBE": 3.43}}, "rise_from_the_clean_face_eV": {"rev-vdW-DF2": -0.91, "r²SCAN+rVV10": -1.1, "optB88-vdW": -0.95, "RPBE": -0.73, "range": "0.37 eV, 40% of their mean size (0.19 eV without RPBE)", "signs": "agree"}, "in_rev-vdW-DF2": {"bonded": "C to 1 Si; N to 1 Co and 1 Si", "bonded_on_the_clean_face": "C to 1 Si; N to 1 Co and 1 Si", "bonds_to_the_slab_Å": {"C1–Si(s)": [1.89], "N9–Si(s)": [1.76], "N9–Co(s)": [1.98]}, "own_bonds_Å": {"C1–H2": 1.1, "C1–H3": 1.11, "C1–C4": 1.49, "C4–C5": 1.5, "C5–H6": 1.1, "C5–H7": 1.1, "C5–H8": 1.1, "C4–N9": 1.29}, "bader_charge_e": -1.35, "bader_charges_e": {"C1": -0.65, "H2": 0.03, "H3": 0.06, "C4": 0.66, "C5": 0.01, "H6": 0.03, "H7": 0.03, "H8": 0.04, "N9": -1.56}, "work_function_eV": {"the_layer_alone": 5.1, "with_it": 4.43}, "to_the_nearest_spectators_Å": ["C1–N(l) 2.98", "C1–N(l) 2.99", "C1–N(l) 3.10"], "structure_Å": "C1 0.00 0.00 1.52; H2 0.09 0.36 2.56; H3 -1.03 -0.35 1.35; C4 0.97 -1.08 1.21; C5 2.09 -1.34 2.17; H6 1.68 -1.59 3.16; H7 2.74 -2.16 1.82; H8 2.69 -0.42 2.29; N9 0.87 -1.72 0.09; Si(s) 0.15 1.42 0.29; Co(s) -0.10 -1.37 -1.60; Si(s) 1.91 -2.62 -1.00; N(l) -1.29 2.39 0.29; N(l) 0.07 0.71 -1.38; N(l) 1.70 2.23 0.20"}, "doubts": ["Some of these results are doubtful; see the notes after them."], "notes_on_the_results": {"doubts": ["CH3C(CH2)N*, with the layer, moves an atom of the slab by about 1.67 Å, so it doesn't simply lie on the face as that was cut.", "The layer itself may not last. In rev-vdW-DF2 a structure of it in which one of the slab's atoms left its site lay 0.71 eV lower, and was set aside."]}, "run_times": ["a search for a fragment's layers with the learned potential PET-MAD (126 atoms): 3,873 s on 16 vCPUs (AMD EPYC).", "anneals by molecular dynamics, and relaxations with a learned potential, and not DFT (114 atoms): 159 s on one shared H100.", "relaxations with a learned potential, and not DFT, 2 runs (114 to 123 atoms): 2 s each on one shared H100.", "rev-vdW-DF2 relaxation of a slab in our DFT code, 7 runs (114 to 123 atoms): 97 to 320 s each on 16 vCPUs (AMD EPYC, Intel Xeon).", "rev-vdW-DF2 single point on a slab in our DFT code, with a search for lower electronic states, 4 runs (114 to 123 atoms): 56 to 446 s each on 16 vCPUs (AMD EPYC, Intel Xeon).", "a search for a fragment's poses with the learned potential PET-MAD (117 atoms): 870 s on 16 vCPUs (AMD EPYC).", "a search for a fragment's poses among spectators with the learned potential PET-MAD (123 atoms): 1,353 s on 16 vCPUs (Intel Xeon).", "r²SCAN+rVV10 single point on a slab in our DFT code, with a search for lower electronic states, 2 runs (114 to 123 atoms): 145 to 441 s each on 16 vCPUs (AMD EPYC, Intel Xeon).", "optB88-vdW single point on a slab in our DFT code, with a search for lower electronic states, 2 runs (114 to 123 atoms): 48 to 64 s each on 16 vCPUs (AMD EPYC).", "RPBE single point on a slab in our DFT code, with a search for lower electronic states, 2 runs (114 to 123 atoms): 46 to 74 s each on 16 vCPUs (AMD EPYC, Intel Xeon).", "rev-vdW-DF2 force constants of an adsorbate by finite differences in our DFT code, 2 runs (123 atoms): 420 to 975 s each on 16 vCPUs (AMD EPYC, Intel Xeon)."]}